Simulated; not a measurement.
{"formula": "CePO4", "space_group": "P6_222", "property": "magnetic ground state among collinear orders", "method": {"name": "r²SCAN+U (U = 1 eV on Ce)", "program": "dft", "known_error": "On oxides and halides of Ce and uranium we have tested it on only two measured magnets, which are too few to give its error."}, "notes": ["The moments are spins alone, and a site's is that within a sphere whose radius is about 0.4 of its atom's shortest bond.", "A real form can lie above another if it is made at high pressure or temperature. DFT can also misrank two forms, as r²SCAN puts rutile above anatase, and hcp Co above bcc.", "The electrons with a U may settle in several states, and this is the lowest that a search found in this cell. The moment on Ce is the spin alone, without the orbital moment, which opposes the spin and is usually larger.", "In our tests on UO₂, CeO₂ and CeF₃, the gap in r²SCAN+U was about 1 to 3 eV too narrow (against the measured gaps in Chen and Kaltsoyannis, J. Phys. Chem. C 126, 11426, 2022; Lukens et al., Chemical Science, 2023; and Itoh et al., Journal of Luminescence, 2009)."], "caution": "Some of these results are doubtful; see the notes after them.", "values": {"magnetic_order": "ferrimagnetic", "kind_of_order_is_decided_in_this_method": false, "net_moment_μB_per_formula_unit": 0.33, "magnetisation_T": 0.041, "site_moments_μB": {"Ce": [0.96, -0.96]}, "list_of_orders": [{"order": "spins opposed in all of the Ce–Ce pairs at 4.18 Å, none at 5.59 Å and all at 6.57 Å", "energy_meV_per_magnetic_atom": -0.2}, {"order": "spins opposed in 2/3 of the Ce–Ce pairs at 4.18 Å, 2/3 at 5.59 Å and 1/3 at 6.57 Å", "energy_meV_per_magnetic_atom": -0.2}, {"order": "the ground state's order (spins opposed in 2/3 of the Ce–Ce pairs at 4.18 Å, 2/3 at 5.59 Å and 2/3 at 6.57 Å)", "energy_meV_per_magnetic_atom": -0.1}, {"order": "spins opposed in 1/3 of the Ce–Ce pairs at 4.18 Å, 2/3 at 5.59 Å and 2/3 at 6.57 Å", "energy_meV_per_magnetic_atom": -0.1}, {"order": "parallel spins", "energy_meV_per_magnetic_atom": 0}]}, "structure": {"cell": {"a": 7.167, "c": 6.445}, "sites": [["Ce", "3c", 0.5, 0, 0], ["P", "3d", 0.5, 0, 0.5], ["O", "12k", 0.1369, 0.4469, 0.3128]], "relaxed_in": "r²SCAN+U (U = 1 eV on Ce)", "starting_structure": "a calculated one from the Materials Project"}, "ground_state": {"method": "r²SCAN+U", "program": "dft", "energy_above_hull_meV_per_atom": 30}, "notes_on_the_results": {"notes": ["By their coarse meshes of k-points, the list's energies can be several meV off.", "The lowest orders that were compared lie within 1 meV per magnetic atom of each other, so in this method the crystal would order only below about 10 K, if at all, unless other pairs of spins couple more strongly.", "The crystal lies 30 meV per atom above another structure of this formula, a measured one (COD 9001648) in space group P2_1/c.", "The magnetic order is undecided, since the lowest states are too close to rank with confidence. One of them has opposed spins and no net moment, and the values are for another. Spins are opposed in 2/3 of the Ce–Ce pairs at 4.18 Å and in 2/3 at 5.59 Å.", "No state is clearly lower than this one, of those found from eight collinear starts. The list's distances and energies, per Ce, are from rougher runs with fewer k-points, on the structure relaxed from parallel spins. With the full k-points, and relaxed only where that promised a gain, this state lies 0.1 meV per Ce below parallel spins. Relaxing this order promised next to no gain, so its structure is the one to which the parallel start relaxed. The gap depends on the order: in r²SCAN+U and on the same k-points, another state, with opposed spins and no net moment, has a gap that is 0.08 eV wider. In the rougher runs, an opposed order at −0.2 meV per Ce has a gap in r²SCAN+U that is 0.15 eV wider than parallel spins'. The list leaves out further states, from −0.1 up."]}}